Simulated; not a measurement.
{"formula": "BaGe2P2", "space_group": "P4_2mc", "property": "point defect", "of": {"defect": "Si on P's site"}, "method": {"name": "r²SCAN supercell at one k-point, searched from several starting structures in PBEsol, corrected for its size, and set against HSE06's band edges", "program": "VASP 6.6.1, with our DFT code for the band edges and the permittivity, and pydefect 0.10.1 for the correction", "known_error": "Twenty-four acceptors' levels were 0.26 eV from measured ones on average, and mostly too deep; formation energies were 0.5 eV off for Schottky and Frenkel pairs, nearly all in halides, and a like calculation of neutral oxygen vacancies was 0.8 eV off."}, "notes": ["Charges from +1 to −3 were calculated, in a supercell of 60 atoms whose images lie 10.8 Å apart. There, at one mean-value k-point, away from Γ, VASP relaxed 13 defect structures with PBEsol, and then, with r²SCAN, the best at each charge that the defect held. A relaxation stops, often at its first step in the second functional, once it is predicted to gain under 4 meV more in the first or 8 meV in the second, and that gain is counted. One that runs out of steps may have up to 50 meV left. The size correction (after Kumagai and Oba) uses a static permittivity of 16.9 to 19.1 by axis.", "Only the nearest neighbours are listed, so longer bonds may be left out."], "caution": "Some of these results are doubtful; see the notes after them.", "values": {"host_band_gap_eV": 1.25, "stable_charges": [0, -1], "transition_levels": [{"charges": "0/-1", "above_valence_band_eV": 0.56, "below_conduction_band_eV": 0.7}], "formation_energy_with_fermi_level_at_valence_band_top_eV": {"0": 1.87, "-1": 2.43}, "formation_energy_with_fermi_level_in_mid_gap_eV": 1.8, "growth_for_these_energies": {"favours_the_defect": "most", "chemical_potentials_from_elements_at_0_K_eV": {"Si": -0.42, "P": -0.51}, "in_equilibrium_with": ["elemental Ge", "solid Ba₂GeP₂ from the Materials Project", "solid Ba₂SiP₄ from our own calculations"]}, "unpaired_electrons": {"0": 1, "-1": 0}, "capture_of_a_carrier": {"charge_before": 0, "captures": "electron", "zero_phonon_line_eV": 0.7, "relaxation_energy_eV": 0.18, "mean_phonon_energy_meV": 20, "huang_rhys_factor": 8.9, "classical_barrier_to_nonradiative_capture_eV": 0.37, "emission_peak_if_radiative_eV": 0.52, "emission_width_at_300_K_eV": 0.23}}, "structure": {"cell": {"a": 7.66, "c": 8.54}, "sites": [["Ba", "2a", 0, 0, 0], ["Ba", "2c", 0, 0.5, 0.0287], ["Ge", "4e", 0.1666, 0.5, 0.6174], ["Ge", "4e", 0.3321, 0.5, 0.369], ["P", "8f", 0.2349, 0.2503, 0.7588]], "relaxed_in": "r²SCAN", "starting_structure": "a measured one from the Crystallography Open Database"}, "ground_state": {"method": "r²SCAN", "program": "our DFT code", "energy_above_hull_meV_per_atom": 0, "magnetic_order": "none"}, "notes_on_the_results": {"notes": ["Aligned by the mean electrostatic potential, HSE06's valence-band top lies 0.25 eV below r²SCAN's, and its conduction-band bottom 0.20 eV above r²SCAN's, whose gap is 0.80 eV with the supercell's settings. Unless it is said below, a deep level stays put while those edges move, so its depth changes by that edge's shift.", "At a charge of −1, it has 2 Ge at 2.36 Å, where P had 2 Ge at 2.32 Å. At a charge of 0, with one unpaired electron and 48% of the atoms' spin on one Si, it has 2 Ge at 2.38 Å, where P had 2 Ge at 2.32 Å.", "At a charge of 0 the defect can capture an electron from the conduction-band bottom, which frees 0.70 eV. The atoms then move, by 2.3 amu^½ Å in mass-weighted distance, and give 0.18 eV to phonons, so the emission peaks at 0.52 eV. Of that relaxation, 0.06 eV is the correction for the cell's size, mostly for the ions' polarisation beyond it. The motion and its forces are only those within the cell. By the forces that set off that motion, the phonons' mean energy is 20 meV, and so the Huang–Rhys factor is 8.9. That makes the band 0.14 eV wide at half its height in the cold, and 0.23 eV at 300 K. The two states' parabolas cross 0.37 eV up, which is the classical barrier to capture without light. Any error in HSE06's gap passes into these energies. Stiff modes rule the phonons' mean energy, so the Huang–Rhys factor is a lower bound. In our tests in GaN, this method's emission peaks were 0.15 to 0.9 eV too low.", "These numbers aren't settled, and are only for information. With the Fermi level at the valence-band top, the formation energy came out at 2.53 eV at a charge of +1.", "The remaining notes are on the crystal's structure and ground state.", "At its size, the gap in r²SCAN is typically 20 to 40% too narrow, by our tests, and can be under half the real one."]}, "run_times": {"this_property": ["Our DFT code, r²SCAN single point (20 atoms, 3×3×3 k-mesh): 14 s on 4 vCPUs (AMD EPYC).", "Our DFT code, HSE06 single point with band energies (20 atoms, 32 k-points, bands at 2 k-points): 2.1 min on 32 vCPUs (AMD EPYC).", "Our DFT code, r²SCAN single point with band energies (20 atoms, 54 k-points, bands at 4 k-points): 35 s on 4 vCPUs (AMD EPYC).", "Our DFT code, r²SCAN DFPT Γ-point phonons, permittivity and Born charges with their ground state (20 atoms, 48 k-points, 192-point k-mesh for the density and further k-points of its own for the field's response): 12 min on 4 vCPUs (Intel Xeon 6975P-C).", "pydefect, finite-size charge corrections, 14 runs: 2 to 4 s each on 4 vCPUs (Intel Xeon), summing to 34 s.", "Its runs, timed or not, include those on the perfect crystal, and any on an element, but not those behind its hull of competing phases."]}}